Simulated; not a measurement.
{"material": "amorphous Hf₀.₆Al₀.₄O₁.₈ on Si", "family": "amorphous insulators on silicon, germanium and other cubic channels", "design": {"channel": "Si", "host": "Hf", "guest": "Al", "share": 0.4, "nitrogen": 0}, "what": "one cell of amorphous Hf₀.₆Al₀.₄O₁.₈", "formula": "Al16Hf24O72", "method": "Quenched from the melt with the learned potential PET-MAD, which also gave the vibrations, and relaxed with its cell in r²SCAN (our DFT code). The gap with vibrations is from one snapshot, so its difference from the gap at rest is noisy. A gap is at Γ. It passes over one filled level for every 20 anions, and up to as many empty ones that are spread over fewer than ten atoms. The optical permittivity is from r²SCAN in VASP.", "check_against_measurements": {"summary": "This method failed its check, against internal photoemission from one group on 12 channels and photoemission from seven groups on silicon. Between channels, a change in the insulator's conduction edge over the channel's valence edge was 0.68 eV off (root mean square), where 0.5 was allowed and predicting no change gives 0.70. A change of insulator was 0.69 eV off for electrons, against 0.64, and 0.87 for holes, against 0.92. Without silica, both were about twice as far off as predicting no change. Against internal photoemission, the conduction edges of insulators other than silica lay 0.5 eV too low on silicon, on average, and 0.5 eV too high on germanium. Barriers for holes were 0.7 eV too high on average, and Al₂O₃'s and HfO₂'s on silicon 0.9 to 2.3 eV too high. Nine of the alloy channels weren't compared, SiGe among them. The channel's gap, which the barrier for electrons subtracts, is unchecked, as are the density, the permittivity and the bonds.", "properties": {}}, "caveats": ["By our own rule, a cell is partly crystallised if its cations' strongest Bragg peak is over half a perfect crystal's. Glassy ones have 0.15 to 0.4 of it, and some lie between.", "The hybrid's gaps of these glasses can miss those of real films by about 2 eV either way. Silica's is 9.9 eV against a measured 8.9 (Afanas'ev and Stesmans, 2000)."], "quench_ps": 14.1, "partly_crystallised": false, "density_g_cm3": 6.548, "optical_permittivity_zz": 3.364, "gap_ev": {"r2scan": 4.784, "hse06": 5.866, "dielectric_dependent_pbe0": 7.07, "dielectric_dependent_pbe0_with_vibrations": 6.789}, "cations": {"Al": {"anions_around": 4.188, "median_bond_angstrom": 1.779}, "Hf": {"anions_around": 5.958, "median_bond_angstrom": 2.079}}, "largest_force_left_ev_angstrom": 0.03, "structure_from_learned_potential": {"lattice_angstrom": [[11.371, 0.0, 0.0], [0.0, 11.371, 0.0], [0.0, 0.0, 11.371]], "sites_fractional": [["Al", 0.0008, 0.3301, 0.0463], ["O", 0.2239, 0.4164, 0.7573], ["Hf", 0.9426, 0.5473, 0.4736], ["O", 0.6888, 0.236, 0.2803], ["Hf", 0.6931, 0.6754, 0.3048], ["Al", 0.4988, 0.0308, 0.3342], ["Al", 0.6212, 0.22, 0.7352], ["O", 0.7407, 0.3526, 0.4592], ["O", 0.7617, 0.0357, 0.6002], ["O", 0.4845, 0.9137, 0.5684], ["O", 0.1989, 0.9881, 0.5414], ["Hf", 0.381, 0.3984, 0.6844], ["Hf", 0.0103, 0.9212, 0.8987], ["O", 0.6789, 0.3182, 0.01], ["O", 0.7432, 0.7994, 0.1826], ["O", 0.0405, 0.6645, 0.5636], ["O", 0.3693, 0.703, 0.9755], ["Hf", 0.0622, 0.3428, 0.7874], ["O", 0.0329, 0.7925, 0.365], ["Al", 0.4403, 0.512, 0.438], ["O", 0.2568, 0.3525, 0.2547], ["O", 0.7965, 0.5775, 0.5565], ["Al", 0.2168, 0.501, 0.2565], ["Hf", 0.399, 0.7306, 0.2991], ["O", 0.8495, 0.8719, 0.9713], ["O", 0.5207, 0.3285, 0.7899], ["O", 0.2719, 0.7778, 0.197], ["O", 0.4016, 0.5253, 0.8171], ["O", 0.055, 0.2043, 0.658], ["O", 0.7603, 0.8005, 0.6952], ["Hf", 0.5797, 0.8448, 0.1112], ["Hf", 0.4596, 0.0783, 0.6274], ["O", 0.5853, 0.2106, 0.5798], ["O", 0.6222, 0.7768, 0.952], ["O", 0.8026, 0.6036, 0.9773], ["Hf", 0.1399, 0.8159, 0.5175], ["Al", 0.219, 0.2467, 0.9966], ["O", 0.8685, 0.6257, 0.3217], ["Hf", 0.7848, 0.7394, 0.8722], ["O", 0.6899, 0.4999, 0.2386], ["O", 0.1854, 0.8637, 0.9391], ["O", 0.1786, 0.0259, 0.2751], ["Hf", 0.6542, 0.1767, 0.1191], ["Al", 0.9054, 0.8793, 0.4004], ["O", 0.5409, 0.6923, 0.1838], ["O", 0.4245, 0.5608, 0.591], ["Al", 0.8364, 0.1745, 0.8936], ["Hf", 0.2042, 0.0956, 0.7143], ["Hf", 0.1865, 0.7221, 0.0599], ["Hf", 0.0785, 0.6494, 0.7434], ["O", 0.5041, 0.3836, 0.3615], ["Al", 0.1331, 0.0754, 0.1409], ["O", 0.7643, 0.2298, 0.7727], ["O", 0.2686, 0.1082, 0.0586], ["Hf", 0.2731, 0.4981, 0.9393], ["Hf", 0.93, 0.0511, 0.6446], ["Al", 0.0054, 0.6762, 0.262], ["O", 0.9708, 0.9154, 0.5385], ["Hf", 0.666, 0.8901, 0.5558], ["O", 0.0841, 0.5546, 0.3153], ["O", 0.2218, 0.7471, 0.6672], ["O", 0.1265, 0.3876, 0.9628], ["O", 0.5416, 0.6287, 0.392], ["O", 0.0784, 0.9716, 0.7389], ["O", 0.5597, 0.0797, 0.7611], ["O", 0.9437, 0.2839, 0.9088], ["O", 0.3331, 0.5657, 0.336], ["O", 0.9128, 0.1627, 0.4937], ["O", 0.7602, 0.8133, 0.4263], ["O", 0.4447, 0.9434, 0.0215], ["O", 0.1595, 0.6259, 0.8968], ["O", 0.6648, 0.6121, 0.7863], ["O", 0.6638, 0.0006, 0.1375], ["O", 0.9017, 0.0496, 0.8263], ["Hf", 0.7437, 0.4731, 0.0695], ["O", 0.5516, 0.4909, 0.9956], ["O", 0.8114, 0.1252, 0.0421], ["Hf", 0.843, 0.96, 0.1288], ["Hf", 0.3491, 0.2809, 0.3741], ["O", 0.5138, 0.1842, 0.0024], ["O", 0.3817, 0.099, 0.4204], ["O", 0.4792, 0.1284, 0.2139], ["O", 0.8944, 0.4067, 0.117], ["O", 0.1733, 0.1918, 0.8557], ["O", 0.0218, 0.9927, 0.0665], ["O", 0.3501, 0.3384, 0.9795], ["O", 0.1772, 0.2098, 0.4392], ["O", 0.4867, 0.8896, 0.2772], ["O", 0.8859, 0.9837, 0.2919], ["O", 0.3088, 0.7787, 0.455], ["Al", 0.7053, 0.657, 0.645], ["Hf", 0.41, 0.7403, 0.6071], ["O", 0.9676, 0.7602, 0.8191], ["O", 0.0266, 0.7248, 0.1204], ["O", 0.0122, 0.3968, 0.5052], ["O", 0.6251, 0.0358, 0.422], ["Al", 0.5151, 0.3379, 0.9508], ["O", 0.3368, 0.2077, 0.6577], ["Al", 0.2237, 0.0647, 0.4113], ["Al", 0.4177, 0.0882, 0.0753], ["Hf", 0.3563, 0.8675, 0.8874], ["Al", 0.0419, 0.2517, 0.5019], ["O", 0.3422, 0.3882, 0.5066], ["O", 0.3379, 0.9914, 0.7588], ["O", 0.4492, 0.7687, 0.7757], ["O", 0.5875, 0.7277, 0.5794], ["Al", 0.6574, 0.3812, 0.3355], ["O", 0.2321, 0.5502, 0.1077], ["O", 0.0937, 0.2231, 0.1045], ["Hf", 0.7308, 0.1792, 0.4685], ["Hf", 0.5225, 0.6316, 0.8931], ["O", 0.9971, 0.4967, 0.747]]}, "structure_after_r2scan": {"lattice_angstrom": [[11.203, 0.0, 0.057], [0.0, 11.747, 0.315], [0.057, 0.315, 11.315]], "sites_fractional": [["Al", 0.9944, 0.3164, 0.0275], ["O", 0.2182, 0.4324, 0.751], ["Hf", 0.9425, 0.5389, 0.5014], ["O", 0.6791, 0.2412, 0.2783], ["Hf", 0.7, 0.6725, 0.3041], ["Al", 0.4951, 0.0296, 0.3269], ["Al", 0.6091, 0.2239, 0.7334], ["O", 0.756, 0.3468, 0.4517], ["O", 0.7558, 0.0316, 0.5978], ["O", 0.4875, 0.9133, 0.5721], ["O", 0.1951, 0.9854, 0.5306], ["Hf", 0.3845, 0.4326, 0.6977], ["Hf", 0.0114, 0.9156, 0.8939], ["O", 0.6726, 0.3239, 0.0147], ["O", 0.7482, 0.8022, 0.1825], ["O", 0.0387, 0.6619, 0.5688], ["O", 0.373, 0.7182, 0.9892], ["Hf", 0.0582, 0.3485, 0.7569], ["O", 0.0379, 0.7881, 0.3661], ["Al", 0.4466, 0.5162, 0.4448], ["O", 0.2704, 0.3587, 0.2865], ["O", 0.7939, 0.5722, 0.5775], ["Al", 0.2242, 0.4997, 0.2724], ["Hf", 0.4001, 0.734, 0.3022], ["O", 0.8495, 0.8699, 0.9707], ["O", 0.5169, 0.3381, 0.7862], ["O", 0.2682, 0.7716, 0.2018], ["O", 0.3924, 0.5411, 0.8316], ["O", 0.046, 0.188, 0.6547], ["O", 0.7615, 0.7993, 0.6928], ["Hf", 0.5832, 0.8512, 0.1117], ["Hf", 0.4631, 0.0737, 0.6205], ["O", 0.5837, 0.2107, 0.5744], ["O", 0.6205, 0.7825, 0.9543], ["O", 0.7975, 0.6083, 0.9835], ["Hf", 0.1406, 0.8185, 0.5178], ["Al", 0.2185, 0.2421, 0.9783], ["O", 0.873, 0.6183, 0.3442], ["Hf", 0.7819, 0.7435, 0.8755], ["O", 0.6959, 0.5015, 0.2381], ["O", 0.1849, 0.8584, 0.9409], ["O", 0.1768, 0.0288, 0.2677], ["Hf", 0.6552, 0.1762, 0.1166], ["Al", 0.9098, 0.8744, 0.3944], ["O", 0.5423, 0.6993, 0.1862], ["O", 0.4319, 0.5745, 0.5958], ["Al", 0.8395, 0.1677, 0.8799], ["Hf", 0.2029, 0.0959, 0.7038], ["Hf", 0.1883, 0.7162, 0.0637], ["Hf", 0.077, 0.6485, 0.751], ["O", 0.5084, 0.3878, 0.3829], ["Al", 0.1347, 0.0715, 0.1286], ["O", 0.7541, 0.2287, 0.7695], ["O", 0.2703, 0.1043, 0.0398], ["Hf", 0.2609, 0.4896, 0.9524], ["Hf", 0.9287, 0.0417, 0.637], ["Al", 0.0121, 0.6673, 0.2792], ["O", 0.9673, 0.9106, 0.5334], ["Hf", 0.6702, 0.8882, 0.547], ["O", 0.0892, 0.5461, 0.3365], ["O", 0.2189, 0.7477, 0.6691], ["O", 0.1226, 0.3813, 0.9522], ["O", 0.5541, 0.625, 0.3961], ["O", 0.08, 0.9677, 0.7337], ["O", 0.5444, 0.0902, 0.7649], ["O", 0.9486, 0.275, 0.8861], ["O", 0.3386, 0.5724, 0.3434], ["O", 0.9096, 0.16, 0.4855], ["O", 0.7633, 0.811, 0.421], ["O", 0.4497, 0.9478, 0.0157], ["O", 0.1615, 0.6255, 0.905], ["O", 0.6566, 0.6221, 0.7959], ["O", 0.6689, 0.0015, 0.1294], ["O", 0.8979, 0.0437, 0.8183], ["Hf", 0.7418, 0.4713, 0.0693], ["O", 0.5458, 0.4901, 0.9997], ["O", 0.8158, 0.1295, 0.0347], ["Hf", 0.8466, 0.9607, 0.1222], ["Hf", 0.348, 0.2838, 0.4178], ["O", 0.5204, 0.1864, 0.9897], ["O", 0.3804, 0.1017, 0.408], ["O", 0.4868, 0.1162, 0.1965], ["O", 0.8922, 0.3934, 0.1007], ["O", 0.1854, 0.2041, 0.8321], ["O", 0.0253, 0.9906, 0.0553], ["O", 0.3496, 0.3355, 0.9771], ["O", 0.1667, 0.2085, 0.4372], ["O", 0.4878, 0.8902, 0.2787], ["O", 0.892, 0.9795, 0.2841], ["O", 0.3126, 0.7824, 0.457], ["Al", 0.7024, 0.661, 0.652], ["Hf", 0.4112, 0.7484, 0.6121], ["O", 0.9682, 0.7593, 0.8217], ["O", 0.0286, 0.7114, 0.1324], ["O", 0.0179, 0.3859, 0.5572], ["O", 0.6213, 0.0372, 0.4182], ["Al", 0.5165, 0.3409, 0.9514], ["O", 0.3297, 0.1898, 0.6135], ["Al", 0.219, 0.0706, 0.4013], ["Al", 0.4224, 0.0878, 0.0596], ["Hf", 0.3583, 0.8721, 0.8892], ["Al", 0.0338, 0.2492, 0.5052], ["O", 0.3411, 0.4062, 0.5276], ["O", 0.335, 0.9902, 0.7524], ["O", 0.446, 0.7717, 0.7807], ["O", 0.5888, 0.7321, 0.576], ["Al", 0.6591, 0.3821, 0.3364], ["O", 0.234, 0.5444, 0.1172], ["O", 0.093, 0.2141, 0.0887], ["Hf", 0.7271, 0.1782, 0.4638], ["Hf", 0.5171, 0.6397, 0.9101], ["O", 0.989, 0.5033, 0.7546]]}, "run_times": ["r²SCAN and HSE06 on the channel's crystal in our DFT code (8 atoms): 26 s on 16 vCPUs (Intel Xeon).", "melt, quench and vibrations of the glass with PET-MAD, 6 runs (112 atoms): 1,629 to 2,533 s each on 4 vCPUs (AMD EPYC).", "r²SCAN relaxation of the glass in our DFT code, 6 runs (112 atoms): 223 to 724 s each on 16 vCPUs (AMD EPYC, Intel Xeon).", "levels of the glass in our DFT code, once with HSE06 and twice with dielectric-dependent PBE0, 6 runs (112 atoms): 414 to 774 s each on 16 vCPUs (AMD EPYC, Intel Xeon).", "melt and quench of the insulator on the channel with PET-MAD, 10 runs (216 atoms): 553 to 1,271 s each on 16 vCPUs (AMD EPYC, Intel Xeon).", "r²SCAN relaxation of the stack in our DFT code, 10 runs (216 atoms): 105 to 468 s each on 16 vCPUs (AMD EPYC, Intel Xeon)."]}